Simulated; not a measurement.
{"fragment": "AlH3(N(CH3)3)", "formula": "AlC3H12N", "covered_by": "iPr-amd*, 1 in the cell, or 0.6 a nm²", "abbreviations": {"iPr-amd": "N,N'-diisopropylacetamidinate, C8H17N2"}, "face": "NiAl(110)", "about": "Part of a network of reactions for the thermal atomic layer deposition of NiAl on itself. The slab was cut from the crystal at rev-vdW-DF2's lattice (a = 2.881 Å), and is 6.2 Å thick, with its lowest 50% of atoms held and Al and Ni outermost. In rev-vdW-DF2 it had the lowest surface energy of 8 endings of 5 low-index faces that aren't polar, each in its smallest cell, at chemical potentials midway between those of the film's equilibria with its two neighbouring solids. In rev-vdW-DF2's tests of this slab with Cl, CO and an adatom, a finer k-mesh than the energies' moved an energy of adsorption by up to 0.02 eV (1.2%), a wider cell (where the site was the same) by 0.01 eV (1.1%), and more held layers by 0.04 eV (2.9%), where the percentages are of those energies' mean size.", "method": "Plane-wave PAW DFT in our DFT code. rev-vdW-DF2 made the structures and vibrations, from starts that learned potentials proposed, and r²SCAN+rVV10, optB88-vdW and RPBE are single points on those structures. optB88-vdW is close kin to rev-vdW-DF2, so their agreement shows little. RPBE has no dispersion, so it binds large fragments too weakly, to the slab and to each other. A star marks what is adsorbed. Energies are electronic, with no zero-point energy unless they say so. PET-MAD ran with D3 dispersion. The slab is Al56Ni56, with its lowest 56 atoms held, in a cell of 1.64 nm² by 25 Å, with a dipole correction. Its k-mesh is 2×2 shifted for structures and 3×3 for energies, which are extrapolated from a Gaussian smearing of 0.2 eV. Each energy had a search for lower electronic states. rev-vdW-DF2's also tested for a magnet, and the other methods have spin only where it found one. In a bond or a structure the slab's atoms are marked (s) and the layer's (l), and z is from the slab's highest atom under the layer alone. Atoms count as bonded within 1.22 times the sum of their covalent radii plus 0.1 Å, and hollows of different stacking aren't told apart. Wavenumbers are with the slab held still, so by the reduced mass the stretch of a bond to one of its atoms is too low, by up to about half where that atom is much the lighter. The layer is held still too, so the stretch of a heavy atom's bond to one of its light atoms can be several times too low. The layer's copies are spectators, and whatever the equation names is added to them. Every structure has that same count, which stay whole on the slab but are arranged anew, and its energy is taken against the layer alone, as its own search arranged it, which needn't be the lowest way. What is added can squeeze the spectators into the rest of a small cell, which can cost more than on a wide face at this coverage. Only a metal atom that is added, bare or in a complex, may bond to spectators, and not if one of its ligands is their like. Any other bond to one counts as another species, and so as another step. Whether such a layer would form, or last at a process's temperature, isn't tested here.", "the_layer_alone_in_rev-vdW-DF2": {"copies_by_their_bonds": {"N to 1 Al (×2)": 1}}, "known_errors": ["Against 9 binding energies of H, O and small molecules on Ru, Rh and Ir, derived from measurements, the mean absolute error was 0.33 eV (29% of the mean size) in rev-vdW-DF2, 0.49 (43%) in r²SCAN+rVV10, 0.33 (29%) in optB88-vdW and 0.29 (25%) in RPBE. In rev-vdW-DF2, all of them were too strong. RPBE's error is mostly that of NH₃ and two alkanes, which it binds too weakly or not at all. In rev-vdW-DF2, 7 differences between them of over 0.2 eV (0.61 on average) were 25% off, and 100% had the right sign. So rev-vdW-DF2 missed our pass mark (0.2 eV and 25%, with differences under 50% off and 85% right in sign). Trends between faces are barely tested. No measured case had a halogen, a precursor or a large ligand, or was on Mo or a compound.", "In all 26 whole reactions that were checked against tabulated enthalpies (of metal halides, carbonyls and RuO₄), all four methods put the way from the gaseous precursor to the film too far uphill, by a mean 1.6 to 1.9 eV a molecule (47% to 57% of the mean size). Their spread doesn't show this error, and how it's shared among the steps is unknown.", "That check is of clean faces. Among spectators only two values were checked, water's binding among O on Ru and CO's barrier to burning among O on Rh (with 0.44 of a layer, against the measured 0.5), and the mean absolute error was 0.18 eV (20% of the mean size) in rev-vdW-DF2, 0.33 (37%) in r²SCAN+rVV10, 0.18 (21%) in optB88-vdW and 0.27 (30%) in RPBE. These are too few for a pass.", "A lower arrangement may exist. A fragment that is no step's reactant has seldom had such a start.", "Of 161 random states and tops on covered faces, a search twice as long from another seed found one lower by over 0.1 eV for 29 (18%), by 1.12 eV at most, and only a higher one for 25. It found one for 1 of the 2 that had none.", "In 14 random cases with no spin in the narrower cells, VASP's r²SCAN+rVV10 gave the saddles' heights over their two ends within 0.008 eV of this program's on average (1.0% of their mean size), and 0.04 eV at worst."], "search": "The learned potential PET-MAD relaxed 56 starts, and then 32 changes to the lowest. The starts brought the free molecule down onto the layer or into a hole in it, or took its poses from the clean face, so a lower form may lie behind a barrier. One more lay on top of the layer, with its bonds held until DFT took over. Another learned potential relaxed the lowest again. DFT relaxed 5 of the proposed structures.", "reaction": "AlH3(N(CH3)3)(g) → AlH3(N(CH3)3)*", "its_energy_eV": {"covered": {"rev-vdW-DF2": -1.9, "r²SCAN+rVV10": -2.26, "optB88-vdW": -1.83, "RPBE": -0.95, "range": "1.31 eV, 76% of their mean size (0.43 eV without RPBE)", "signs": "agree"}, "clean": {"rev-vdW-DF2": -1.94, "r²SCAN+rVV10": -2.34, "optB88-vdW": -1.83, "RPBE": -1.05}}, "rise_from_the_clean_face_eV": {"rev-vdW-DF2": 0.04, "r²SCAN+rVV10": 0.08, "optB88-vdW": 0.0, "RPBE": 0.1, "range": "0.10 eV, of values near zero (0.08 eV without RPBE)", "signs": "too near zero to tell"}, "entrance": "PET-MAD pressed the molecule through the layer onto the slab and lifted it off in several ways, and DFT relaxed only the highest point of the lowest one or two, with the height of its centre held and springs that keep its bonds from stretching far, which can raise it. A point whose layer then moved by over 0.8 Å is passed over, so the easiest way in may be lower. It lay 3.2 Å from the slab, and at -0.50 eV against the free molecule in rev-vdW-DF2. So no clear barrier over the gas was seen, but the potential may hide one further in. The layer moved by up to 0.3 Å in that relaxation, so a point further in may lie higher.", "in_rev-vdW-DF2": {"bonded": "Al to 2 Al and 2 Ni; H to 1 Ni (×2)", "bonded_on_the_clean_face": "Al to 2 Al and 2 Ni; H to 1 Ni (×2)", "bonds_to_the_slab_Å": {"Al1–Ni(s)": [2.42, 2.43], "Al1–Al(s)": [2.86, 3.12], "H15–Ni(s)": [1.56], "H17–Ni(s)": [1.56]}, "own_bonds_Å": {"Al1–N6": 2.1, "C2–N6": 1.49, "N6–C7": 1.49, "N6–C11": 1.48, "Al1–H15": 1.85, "Al1–H16": 1.61, "Al1–H17": 1.85}, "bader_charge_e": 0.38, "bader_charges_e": {"Al1": 2.1, "C2": 0.28, "N6": -1.12, "C7": 0.28, "C11": 0.27}, "work_function_eV": {"the_layer_alone": 3.99, "with_it": 3.26}, "wavenumbers_cm-1": "47 59 60 122 151 158 245 256 261 295 314 316 322 333 417 421 493 561 661 804 891 901 978 982 1032 1081 1084 1212 1219 1229 1385 1389 1423 1424 1429 1438 1451 1452 1463 1604 1611 1776 2907 2925 2929 2988 3008 3009 3016 3041 3043", "to_the_nearest_spectators_Å": ["C11–H(l) 3.12"], "structure_Å": "Al1 0.00 0.00 1.79; C2 1.59 -0.16 4.20; H3 0.98 0.73 4.44; H4 1.93 -0.65 5.13; H5 2.47 0.15 3.61; N6 0.78 -1.11 3.40; C7 -0.40 -1.55 4.20; H8 -0.98 -2.27 3.61; H9 -0.05 -2.03 5.13; H10 -1.02 -0.68 4.43; C11 1.61 -2.29 3.07; H12 1.02 -3.01 2.48; H13 2.48 -1.99 2.48; H14 1.95 -2.78 4.00; H15 1.64 0.74 1.37; H16 -0.74 1.04 2.77; H17 -1.24 -1.31 1.36; Al(s) -1.12 1.60 -0.29; Al(s) 1.34 -1.87 -0.32; Ni(s) 1.30 0.67 -0.15; Ni(s) -1.04 -1.01 -0.15; H(l) 4.02 -4.22 2.67"}, "notes": ["Some of the clean face's values are from a cell of another width."], "run_times": ["a search for a fragment's layers with the learned potential PET-MAD (274 atoms): 4,321 s on 16 vCPUs (AMD EPYC).", "anneals by molecular dynamics, and relaxations with a learned potential, and not DFT (139 atoms): 133 s on one shared H100.", "relaxations with a learned potential, and not DFT, 2 runs (139 to 156 atoms): 2 s each on one shared H100.", "rev-vdW-DF2 relaxation of a slab in our DFT code, 10 runs (139 to 156 atoms): 222 to 950 s each on 16 vCPUs (AMD EPYC, Intel Xeon).", "rev-vdW-DF2 single point on a slab in our DFT code, with a search for lower electronic states, 6 runs (139 to 156 atoms): 62 to 1,010 s each on 16 vCPUs (AMD EPYC, Intel Xeon).", "a search for a fragment's poses with the learned potential PET-MAD (129 atoms): 1,494 s on 16 vCPUs (Intel Xeon).", "a search for a fragment's poses among spectators with the learned potential PET-MAD (156 atoms): 2,226 s on 16 vCPUs (Intel Xeon).", "r²SCAN+rVV10 single point on a slab in our DFT code, with a search for lower electronic states, 4 runs (139 to 156 atoms): 253 to 615 s each on 16 vCPUs (AMD EPYC, Intel Xeon).", "optB88-vdW single point on a slab in our DFT code, with a search for lower electronic states, 4 runs (139 to 156 atoms): 91 to 249 s each on 16 vCPUs (AMD EPYC, Intel Xeon).", "RPBE single point on a slab in our DFT code, with a search for lower electronic states, 4 runs (139 to 156 atoms): 61 to 128 s each on 16 vCPUs (AMD EPYC, Intel Xeon).", "rev-vdW-DF2 force constants of an adsorbate by finite differences in our DFT code, 3 runs (156 atoms): 795 to 1,917 s each on 16 vCPUs (AMD EPYC, Intel Xeon).", "rev-vdW-DF2 relaxation with a molecule's height held in our DFT code, with the learned potential PET-MAD choosing the steps, 2 runs (156 atoms): 774 to 3,416 s each on 16 vCPUs (Intel Xeon)."]}